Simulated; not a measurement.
{"formula": "MgCd3Se4", "space_group": "P-43m", "property": "effective masses", "method": {"name": "r²SCAN+rVV10 without spin–orbit coupling or phonons, as the bare bands' conductivity masses, averaged over each edge's carriers at 300 K", "program": "The DFT code and BoltzTraP2 26.3.1", "known_error": "In our tests against HSE06 with spin–orbit coupling, r²SCAN's mean masses were 8% off for the electrons of 12 semiconductors and 13% off for the holes of nine, which were mostly too light."}, "notes": ["The distance to the next band is the least at one k-point, among the states within 0.1 eV of the edge.", "Spin–orbit coupling splits a degenerate valence top, and in our tests on nine cubic crystals made the holes' density-of-states mass 1.8 times lighter.", "The remaining notes are on the crystal's structure and ground state.", "The gap in r²SCAN+rVV10 is typically 20 to 30% too narrow, by our tests."], "values": {"electron_mass_mₑ": 0.14, "electron_density_of_states_mass_mₑ": 0.14, "effective_density_of_conduction_states_at_300_K_per_cm3": 1.3e+18, "conduction_bottom_at": "Γ", "distance_to_the_next_conduction_band_eV": 1.92, "hole_mass_mₑ": 0.89, "hole_density_of_states_mass_mₑ": 2.7, "effective_density_of_valence_states_at_300_K_per_cm3": 1.1e+20, "valence_top_at": "Γ", "distance_to_the_next_valence_band_eV": 0.0}, "structure": {"cell": {"a": 6.057}, "sites": [["Mg", "1a", 0, 0, 0], ["Cd", "3c", 0, 0.5, 0.5], ["Se", "4e", 0.2446, 0.2446, 0.2446]], "relaxed_in": "r²SCAN+rVV10", "starting_structure": "a calculated one from the Open Quantum Materials Database"}, "ground_state": {"method": "r²SCAN+rVV10", "program": "dft", "energy_above_hull_meV_per_atom": 8, "magnetic_order": "none"}, "notes_on_the_results": {"notes": ["Three bands meet at the valence top."]}, "run_times": {"this_property": ["r²SCAN+rVV10 single point with band energies, 2 runs (8 atoms, 54 k-points): 9 s (bands at 19 k-points) and 57 s (bands at 82 k-points) on 4 vCPUs.", "r²SCAN+rVV10 single point with band energies, 4 runs (8 atoms, 54 k-points): from 12 s (bands at 197 k-points) to 39 s (bands at 320 k-points) on 16 vCPUs, summing to 1.8 min.", "BoltzTraP2, band interpolation and Boltzmann transport (8 atoms, 4 bands, 475 irreducible k-points): 9 s on 4 vCPUs (Intel Xeon).", "Together these used 33 vCPU-minutes."]}}